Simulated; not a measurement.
{"formula": "PdCu3", "space_group": "Pm-3m", "property": "orbital make-up of the electronic states", "method": {"name": "r²SCAN, with Löwdin's projections of the states", "program": "our DFT code", "known_error": "In our tests on 61 crystals, our DFT code and VASP agreed within 0.05 eV on a centre and 1 point on a share nine times in ten, but another choice of orbitals often changes a share by 10 to 60% of itself, and typically moves a centre by 0.1 eV, or by 0.3 for an early metal's d and 0.7 for a metal's p."}, "notes": ["Our DFT code projects the states on free atoms' orbitals, made orthogonal by Löwdin's method, and our own script averages over energy, so counts and shares are approximate.", "A shell's centre is the mean energy of the middle 80% of its filled states, over all its element's atoms, and its marks are the means around their 10% and 90% points. Its count includes its share of the bonds, so a formally empty shell has one too.", "Energies are from the Fermi level, and states are counted down to −12 eV. A shell may have gaps between its marks, so its centre is a mean and needn't be a level. Weight in a distant band can pull a mark far out, and the centre too.", "Densities of states are of both spins, and are converged to about 5%, except beside narrow peaks and in dips. Those at the Fermi level are averaged over about 0.1 eV, so beside a steep edge they take in its tail."], "caution": "Some of these results are doubtful; see the notes after them.", "values": {"filled_shells": {"Pd 4d": {"electrons_per_atom": 9.5, "centre_eV": -2.99, "lower_mark_eV": -5.0, "upper_mark_eV": -1.0}, "Cu 3d": {"electrons_per_atom": 9.8, "centre_eV": -2.51, "lower_mark_eV": -4.2, "upper_mark_eV": -1.2}}, "states_at_the_fermi_level_per_eV_per_atom": 0.37, "mean_states_per_eV_per_atom_in_ranges_from_the_fermi_level": {"−1.5 to 0 eV": 1.45, "−0.3 to 0 eV": 0.37, "0 to 0.3 eV": 0.32, "0 to 1.5 eV": 0.23}, "shares_at_the_fermi_level_percent": {"Cu 3d": 34, "Pd 4d": 11, "the rest": 54}, "states_at_the_fermi_level_per_eV_per_atom_of_its_element": {"Pd 4d": 0.17, "Cu 3d": 0.17}}, "structure": {"cell": {"a": 3.673}, "sites": [["Pd", "1a", 0, 0, 0], ["Cu", "3c", 0, 0.5, 0.5]], "relaxed_in": "r²SCAN", "starting_structure": "a measured one from the Crystallography Open Database"}, "ground_state": {"method": "r²SCAN", "program": "our DFT code", "energy_above_hull_meV_per_atom": 0, "magnetic_order": "none"}, "notes_on_the_results": {"notes": ["Within 1.5 eV of the Fermi level the density of states, per eV and atom and averaged over about 0.1 eV, is highest (3.39) at −1.40 eV. Within 1.5 eV of the Fermi level it is lowest (0.17) at +0.85 eV.", "The rest of the states lies in shells that aren't named, such as most elements' outer s, or in no orbital, as between the atoms. At the Fermi level it is so large that the named shells are a poor description. Most metals' empty p shells aren't projected on, so their neighbours' counts and shares take in part of that weight."]}, "run_times": {"this_property": ["Our DFT code, r²SCAN single point with density of states (4 atoms, 10×10×10 k-mesh, 18×18×18 k-mesh for the density of states): 16 s on 4 vCPUs (Intel Xeon)."]}}